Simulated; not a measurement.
{"formula": "SnO2", "space_group": "Pbcn", "property": "core-level shift in X-ray photoemission", "of": {"line": "Sn 3d", "reference": "white tin, in space group 141"}, "method": {"name": "r²SCAN without spin–orbit coupling, with a core electron taken out of one atom in a supercell of 48 atoms, and the valence electrons relaxed (ΔSCF). Our own script subtracts the reference crystal's result", "program": "VASP 6.6.1, with our DFT code and pydefect 0.10.1 for a charged supercell's images", "known_error": "In our tests on 16 lines of oxides with a gap, 11 shifts were 0.4 to 1.5 eV above the measured ones, by 1.1 on average, and the others, which were Ti's and those of the narrow-gap Bi₂O₂Se, were up to 0.8 below them."}, "notes": ["The hole leaves the supercell charged. The screening part includes a correction of +0.60 eV for its periodic images, with the electrons' permittivity of 4.1 to 4.3 that our DFT code gives in r²SCAN.", "Counted from the valence band's top, as the known error's measurements of such crystals are too, a shift tells as much of that top as of the atom's charge. Counted from the Fermi level, as most spectra are, the line would lie higher by up to that top's real distance from the conduction band. The top is r²SCAN's, whose error differs between kinds of state, so a small shift between two crystals with unlike tops may be the functional's.", "A positive shift is a higher binding energy than the reference's. The initial-state part is from the level's depth in the ground state, and the screening part is positive where the hole is screened less well than in the reference. Satellites, vibrations and surfaces are left out.", "The level's depth is from the crystal's own cell, and the screening part from two runs of the supercell with the same settings, with the hole and without. There the hole's atom is a species of its own, and the others may have softer PAW files.", "The reference was calculated at its measured structure.", "The remaining notes are on the crystal's structure and ground state.", "The gap of an oxide of Zn, Cd, In or tetravalent Sn in r²SCAN is often half the real one."], "values": {"binding_energy_from_the_valence_band_top_eV": 484.31, "binding_energy_shift_eV": -0.59, "initial_state_part_eV": -2.4, "screening_part_eV": 1.82, "counted_from": "the valence band's top", "reference_counted_from": "the Fermi level"}, "structure": {"cell": {"a": 4.731, "b": 5.745, "c": 5.239}, "sites": [["Sn", "4c", 0, 0.1651, 0.25], ["O", "8d", 0.2298, 0.1077, 0.5789]], "relaxed_in": "r²SCAN", "starting_structure": "a calculated one from the Open Quantum Materials Database"}, "ground_state": {"method": "r²SCAN", "program": "our DFT code", "energy_above_hull_meV_per_atom": 17, "magnetic_order": "none"}, "notes_on_the_results": {"notes": ["The remaining notes are on the crystal's structure and ground state.", "The crystal lies 17 meV per atom above another structure of this formula, one from the Materials Project in space group P4_2/mnm."]}, "run_times": {"this_property": ["Our DFT code, r²SCAN DFPT permittivity and Born charges with their ground state (12 atoms, 128 k-points, further k-points of its own for the field's response): 28 s on 16 vCPUs (AMD EPYC).", "pydefect, image-charge correction: 2 s on 4 vCPUs (AMD EPYC).", "Its runs, timed or not, include those on its reference."]}}